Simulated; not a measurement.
{"formula": "NaSn2(PO4)3", "space_group": "R-3c", "property": "point defect", "of": {"defect": "Cr on Sn's site"}, "method": {"name": "DD-RSH-CAM supercell at one k-point, with the atoms held where r²SCAN left them after a search in PBEsol, and corrected for its size", "program": "VASP 6.6.1, with our DFT code for the band gap and the permittivities, and pydefect 0.10.1 for the correction", "known_error": "Only four levels of V to Ni in semiconductors were checked, which were 0.5 eV from measured ones on average and up to 1.2."}, "notes": ["Charges from +2 to −2 were calculated, in a supercell of 108 atoms whose images lie 8.9 Å apart. There, at one mean-value k-point, away from Γ, VASP relaxed 34 defect structures with PBEsol, and then, with r²SCAN, the best at each charge that the defect held. A relaxation stops, often at its first step in the second functional, once it is predicted to gain under 4 meV more in the first or 8 meV in the second, and that gain is counted. One that runs out of steps may have up to 50 meV left. The size correction (after Kumagai and Oba) uses a static permittivity of 6.2 to 6.7 by axis.", "The exact exchange is cut off at 7.0 Å, the radius of a sphere of the supercell's volume, but the nearest images lie only 8.9 Å apart. A bond's or an ion's electrons spread over an Å or two, so they partly exchange with their own copies, which lowers the valence band, and can put a level in DD-RSH-CAM too high in the gap by perhaps 0.2 eV.", "The remaining notes are on the crystal's structure and ground state.", "The gap in r²SCAN is typically 20 to 30% too narrow, by our tests."], "caution": "Some of these results are doubtful; see the notes after them.", "structure": {"cell": {"a": 8.673, "c": 22.231}, "sites": [["Na", "6b", 0, 0, 0], ["Sn", "12c", 0, 0, 0.1452], ["P", "18e", 0.2926, 0, 0.25], ["O", "36f", 0.0182, 0.2053, 0.1929], ["O", "36f", 0.0222, 0.1887, 0.9146]], "relaxed_in": "r²SCAN", "starting_structure": "a calculated one from the Materials Project"}, "values": {"stable_charges": null, "transition_levels": null}, "ground_state": {"method": "r²SCAN", "program": "our DFT code", "energy_above_hull_meV_per_atom": 0, "magnetic_order": "none"}, "notes_on_the_results": {"notes": ["VASP then ran DD-RSH-CAM on four of the defect's structures and on the perfect cell, with the atoms held. Those are the states that were stable in r²SCAN or might become so, with any other spin that lay lowest in PBEsol but that neither of the two could hold, and the hybrid hasn't tested any other charge. The valence-band top is the perfect cell's highest level, moved by r²SCAN's step from its k-point to the true top, and the gap of 8.3 eV is DD-RSH-CAM's by our DFT code. These values leave out spin–orbit coupling, which hardly changes the ground state's gap. DD-RSH-CAM's share of exact exchange falls from 100% at short range to 38% at long range, which is the inverse of the crystal's electronic permittivity, and is half way between at 0.3 Å.", "Its levels in DD-RSH-CAM aren't settled, since the exact exchange reaches too far for a supercell of this shape.", "Counting from the valence-band top, the study from r²SCAN's energies, in HSE06's gap of 5.4 eV, has (+1/0) at 0.92 eV; (0/−1) at 2.14 eV. That puts (+1/0) 4.44 eV and (0/−1) 3.22 eV below HSE06's conduction-band bottom.", "These further numbers aren't settled. By DD-RSH-CAM's own states, at +2, +1, 0 and −1, (+1/0) lies 0.80 eV above the valence-band top, and (0/−1) lies 2.32 eV above the valence-band top.", "Another form of this crystal is 1 meV per atom lower, so this one may be unstable to a distortion that this supercell can't hold."]}, "run_times": {"this_property": ["Our DFT code, r²SCAN DFPT permittivity and Born charges with their ground state (36 atoms, 25 k-points, further k-points of its own for the field's response): 22 s on 16 vCPUs (AMD EPYC).", "Our DFT code, RPA@r²SCAN dielectric matrix at one q-point with its ground state (36 atoms, 1 k-point, 2,014 empty bands, 150 eV screening cutoff): 66 s on 16 vCPUs (AMD EPYC).", "Our DFT code, DD-RSH-CAM single point (36 atoms, 16 k-points): 63 s on 16 vCPUs (Intel Xeon).", "Our DFT code, r²SCAN single point (36 atoms, 25 k-points): 17 s on 4 vCPUs (Intel Xeon).", "Our DFT code, HSE06 single point (36 atoms, 16 k-points): 93 s on 16 vCPUs (Intel Xeon).", "Our DFT code, r²SCAN single point with band energies (36 atoms, 50 k-points, bands at 4 k-points): 30 s on 16 vCPUs (Intel Xeon).", "Our DFT code, r²SCAN DFPT Γ-point phonons, permittivity and Born charges with their ground state (36 atoms, 25 k-points, further k-points of its own for the field's response): 47 s on 16 vCPUs (AMD EPYC).", "pydefect, finite-size charge corrections, 24 runs: 2 to 4 s each on 4 vCPUs, summing to 57 s.", "Its runs, timed or not, include those on the perfect crystal, and the semilocal search for the defect's structures."]}}